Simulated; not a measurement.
{"formula": "SrCa5S6", "space_group": "C2/m", "property": "self-trapping of a carrier as a small polaron", "of": {"carrier": "electron"}, "method": {"name": "r²SCAN supercell at one k-point, searched from several distortions in PBEsol, with the carrier's self-interaction avoided by taking its energy from an orbital of the distorted, neutral cell and its forces from a run with a twentieth of it", "program": "VASP 6.6.1, with our DFT code for the permittivities", "known_error": "In 34 cases in oxides and halides, of which only three were free holes, it agreed with measurement on whether a carrier traps itself."}, "notes": ["A starting distortion around a single atom was calculated for Ca, and for no other element.", "Only a few of the crystal's bonds and sites were distorted, so a trap elsewhere isn't ruled out.", "The remaining notes are on the crystal's structure and ground state.", "The gap in r²SCAN is typically 20 to 30% too narrow, by our tests."], "structure": {"cell": {"a": 7.053, "b": 12.215, "c": 7.05, "beta": 109.49}, "sites": [["Sr", "2a", 0, 0, 0], ["Ca", "2d", 0, 0.5, 0.5], ["Ca", "4g", 0, 0.3331, 0], ["Ca", "4h", 0, 0.1664, 0.5], ["S", "4i", 0.2561, 0, 0.7447], ["S", "8j", 0.2446, 0.3294, 0.746]], "relaxed_in": "r²SCAN", "starting_structure": "a calculated one from the Alexandria database"}, "values": {"trapping_energy_eV": 0.0}, "ground_state": {"method": "r²SCAN", "program": "our DFT code", "energy_above_hull_meV_per_atom": 10, "magnetic_order": "none"}, "notes_on_the_results": {"notes": ["The supercell has 48 atoms, and its images lie 10.8 Å apart. In that cell, at one mean-value k-point, away from Γ, VASP relaxed four starting distortions with PBEsol, in which none bound the electron, and then the likeliest of them with r²SCAN. In r²SCAN, at that k-point, the undistorted cell's lowest empty orbital is 79% on Ca, 14% on Sr and 7% on S, counting only what lies within spheres about the atoms, which would miss much of it if it is s-like.", "No self-trapped electron was found. From the likeliest starting structure it spread too far to count as localised in both functionals, even when the forces that it exerts on the atoms were artificially increased. So the trapping energy is given as 0. A large polaron, wider than the cell, isn't ruled out."]}, "run_times": {"this_property": ["Our DFT code, r²SCAN single point (12 atoms, 36 k-points): 7 s on 4 vCPUs (AMD EPYC).", "Our DFT code, r²SCAN DFPT Γ-point phonons, permittivity and Born charges with their ground state (12 atoms, 36 k-points, further k-points of its own for the field's response): 26 s on 16 vCPUs (AMD EPYC)."]}}